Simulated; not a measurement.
{"formula": "Ca3RuO6", "space_group": "R-3", "property": "plasma frequency and Fermi velocity", "method": {"name": "r²SCAN", "program": "The DFT code and BoltzTraP2 26.3.1", "known_error": "In our tests on 28 metals, its plasma frequencies missed the measured ones by 13% in the median and were mostly too high, most of all in the magnets Fe and FeSn, at 1.7 and 2.6 times the measured."}, "notes": ["BoltzTraP2 interpolated the bands from 1136 irreducible k-points. The sums over the Fermi surface are at 300 K, without spin–orbit coupling. The plasma frequency is Drude's, unscreened. All electrons are taken to have one mean free path λ, which isn't calculated. Correlations that make electrons heavier are left out.", "These are the figures of the magnetic order that is given, and can change much with that order.", "The remaining notes are on the crystal's structure and ground state.", "Without a U, r²SCAN can turn an insulating oxide or halide with moments into a metal.", "r²SCAN can give a metal moments that are too large, or that the real one lacks, and can choose the wrong order."], "caution": "The crystal's structure or ground state is in some doubt; see the notes after the results.", "structure": {"cell": {"a": 9.33, "c": 10.863}, "sites": [["Ca", "18f", 0.0423, 0.2693, 0.2023], ["Ru", "3a", 0, 0, 0], ["Ru", "3b", 0, 0, 0.5], ["O", "18f", 0.0265, 0.1843, 0.4032], ["O", "18f", 0.027, 0.1791, 0.8964]], "relaxed_in": "r²SCAN", "starting_structure": "a calculated one from the Open Quantum Materials Database"}, "values": {"plasma_frequency_eV": 0.79, "rms_fermi_velocity_1e5_m_per_s": 0.86, "resistivity_times_mean_free_path_1e-16_ohm_m2": 72.5, "lowest_plasma_frequency_eV": 0.58, "highest_plasma_frequency_eV": 0.88, "resistivity_times_mean_free_path_along_best_axis_1e-16_ohm_m2": 61.0, "resistivity_times_mean_free_path_along_worst_axis_1e-16_ohm_m2": 116, "spin_polarisation_of_current_percent": 100}, "ground_state": {"method": "r²SCAN", "program": "dft", "energy_above_hull_meV_per_atom": 10, "magnetic_order": "ferromagnetic"}, "notes_on_the_results": {"notes": ["The plasma frequency is 0.88 eV in the ab plane and 0.58 along c, with a root mean square of 0.79.", "The resistivity times λ is 61.0 × 10⁻¹⁶ Ω m² in the ab plane and 116 along c, with a harmonic mean of 72.5.", "The mean plasma frequency is 0.79 eV for the majority spin and 0.00 eV for the minority spin, which add in squares. In these sums the two spins have 0.45 and 0.00 states per eV and atom. With one relaxation time, the current's spin polarisation is 100%, in favour of the majority spin.", "The remaining notes are on the crystal's structure and ground state.", "The Ru ions lie on a symmetry axis and, by a rough count from the net moment, may have their d level partly filled. Uniform strains that split it led to no clearly lower state, but no run started from a Jahn–Teller distortion that alternates from ion to ion. So r²SCAN could have missed a gap that needs such a distortion, or an order of the orbitals or charges.", "The ground state leaves out spin–orbit coupling, which is strong on Ru, and can change or remove the moments, and with them the order and any gap."]}, "run_times": {"this_property": ["r²SCAN single point with band energies, 8 runs (20 atoms, 8×8×8 k-mesh, spin-polarised): from 65 s (bands at 320 k-points) to 3.0 min (bands at 568 k-points) on 16 vCPUs, summing to 12 min.", "BoltzTraP2, band interpolation and Boltzmann transport, 4 runs (20 atoms, 6 bands): from 3 s (46 irreducible k-points) to 7 s (1,136 irreducible k-points) on 4 vCPUs (Intel Xeon), summing to 18 s.", "Together these used 3.3 vCPU-hours."]}}